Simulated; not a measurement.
{"formula": "GdScS3", "space_group": "Pnma", "property": "relaxed structure and ground state", "method": {"name": "rVV10", "program": "VASP 6.6.1", "in_general": "The crystal is relaxed with density functional theory in VASP, a plane-wave PAW code, using rVV10, a nonlocal van der Waals functional, with spin. DFT starts from a learned potential's guess (PET-MAD or PET-OMat) where that lies near the starting structure, and from the starting structure too where the guess goes far. A few collinear magnetic orders are tried wherever a moment survives, and the relaxation keeps the starting symmetry unless such an order lowers it. All this is at 0 K, for perfectly ordered crystals, without zero-point energy, spin–orbit coupling or a Hubbard U. VASP gives the energies, forces and stresses, and our own optimiser moves the atoms and the cell, with the stress corrected for the finite cutoff."}, "values": {"volume_Å3_per_atom": 21.86, "density_g_per_cm3": 4.53, "formation_energy_eV_per_atom": -2.112, "band_gap_eV": 1.13, "least_direct_gap_eV": 1.13, "magnetic_order": "antiferromagnetic", "net_spin_moment_μB_per_formula_unit": 0.0, "largest_atomic_spin_moment_μB": 6.88}, "structure": {"cell": {"a": 7.099, "b": 9.556, "c": 6.446}, "sites": [["Gd", "4c", 0.0999, 0.25, 0.4619], ["Sc", "4a", 0, 0, 0], ["S", "4c", 0.4559, 0.25, 0.6396], ["S", "8d", 0.1849, 0.5675, 0.6753]], "relaxed_in": "rVV10", "starting_structure": "a measured one from the Crystallography Open Database", "before_relaxation": {"space_group": "Pnma", "cell": {"a": 7.036, "b": 9.457, "c": 6.383}, "sites": [["Gd", "4c", 0.0985, 0.25, 0.4626], ["Sc", "4a", 0, 0, 0], ["S", "4c", 0.4553, 0.25, 0.6385], ["S", "8d", 0.1849, 0.5669, 0.6752]]}}, "measured": ["Measured at an unlisted temperature: a = 7.036 Å, b = 9.457 Å and c = 6.383 Å (Jin et al., Journal of Solid State Chemistry 182, 1075, 2009; COD 1528608). The relaxed volume is 3.0% larger. In the measured cell, the relaxed fractional coordinates put every atom within 0.02 Å of its measured place."], "notes_on_the_results": {"notes": ["Relaxed GdScS₃: space group Pnma, 20 atoms in the primitive cell, 21.86 Å³ per atom, 4.53 g/cm³", "Neighbours: Gd has 8 S (6 at 2.76 to 2.96 and 2 at 3.39 Å) [1 more S at 4.01 Å]. Sc has 6 S (2 at 2.55, 2 at 2.57 and 2 at 2.59 Å) [ScS₆ octahedron]. S1 has 2 Sc at 2.57 Å and 2 Gd at 2.76 and 2.77 Å. S2 has 2 Sc at 2.55 and 2.59 Å and 3 Gd (1 at 2.81, 1 at 2.96 and 1 at 3.39 Å). The shortest Gd–Sc distance is 3.72 Å.", "Formation energy: −2.112 eV per atom, from hcp Gd (space group P6_3/mmc, antiferromagnetic in rVV10, unlike the real metal), hcp Sc (space group P6_3/mmc) and orthorhombic S₈ (space group Fddd).", "Magnetism: undecided, since the lowest states are too close to rank with confidence. One has a net moment of 3.5 μB per formula unit, and the results here are for another, which is antiferromagnetic, with no net moment. Spins are opposed in all of the Gd–Gd pairs at 4.48 Å and in all at 5.01 Å. The spins form alternating (011) layers, 2.3 to 3.1 Å apart. The pairs that S bridges at over 140° are Gd–S–Gd at 6.14 Å (151°), all parallel. The moments within atomic spheres, whose radii are about 0.4 of each atom's shortest bond and so grow with it, are Gd ±6.88 μB.", "This is the lowest state found from 13 collinear starts. On the structure relaxed from parallel spins, rougher runs with fewer k-points give the states these energies in meV per Gd, by the share of Gd–Gd pairs that are opposed: this order (all at 4.48 Å, all at 5.01 Å, all at 5.14 Å and none at 6.14 Å), −1.2; all at 4.48 Å, half at 5.01 Å, all at 5.14 Å and half at 6.14 Å, −1.1; half at 4.48 Å, none at 5.01 Å, half at 5.14 Å and half at 6.14 Å, −1.0; all at 4.48 Å, none at 5.01 Å, all at 5.14 Å and all at 6.14 Å, −1.0; parallel, 0. With the full k-points, and relaxed only where that promised a gain, this state lies 1.0 meV per Gd below parallel spins. This order promised next to none, so its structure is the one to which the parallel start relaxed. The gap depends on the order: in rVV10 and on the same k-points, the other state, with a net moment of 3.5 μB per formula unit, has a gap that is 0.06 eV narrower. In the rougher runs, an opposed order at −1.2 meV per Gd has a gap in rVV10 that is 0.11 eV wider than parallel spins'. The list leaves out further states, from −0.9 up.", "Band gap (rVV10): 1.13 eV, direct, at Γ."]}, "run_times": {"this_calculation": ["VASP, rVV10 single point, 22 runs (spin-polarised): from 1.7 min (20 atoms, 12 k-points, light settings) to 14 min (40 atoms, 9 k-points, light settings) on 32 vCPUs, summing to 1.9 h.", "The learned potential PET-OMat, finite-difference Hessian to precondition DFT's relaxation (20 atoms): 8 s on 4 vCPUs (AMD EPYC).", "VASP, rVV10 relaxation (20 atoms, 18 k-points, spin-polarised, 4 steps): 11 min on 32 vCPUs (AMD EPYC).", "VASP, rVV10 single point with band energies (20 atoms, 72 k-points, bands at 75 k-points, spin-polarised): 15 min on 32 vCPUs (Intel Xeon).", "Together these used 74 vCPU-hours."]}}